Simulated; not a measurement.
{"formula": "ZnO", "space_group": "P6_3mc", "property": "spontaneous polarisation and its reversal", "method": {"name": "r²SCAN, by the Berry phase along a path from a relaxed non-polar structure, at 0 K", "program": "The DFT code, with our own scripts for that structure, the path, the branch and the barrier", "known_error": "In our tests on 22 ferroelectric phases, the polarisation at 0 K was typically 28% from the one measured at finite temperature and usually too high, by half or more in all five with barriers under 5 meV per atom. At worst it was 6.6 times the measured one in SrBi₂Ta₂O₉ and 3.5 times in Sn₂P₂S₆, or 1.9 and 2.3 times other published values, which we took up only after seeing those misses. No measurement tests the barrier or the field."}, "notes": ["The polarisation is the change from the reference, a non-polar structure halfway to the reversed crystal, on the one branch that the Berry phase follows over 6 points of a path from there to the crystal, which are interpolated and not relaxed. It is the charge that this route carries, and one that moves other atoms, or turns whole molecules, can give another size or the opposite sign.", "The reference was relaxed with its symmetry held, and is given with its own axes, origin and order of sites.", "The shifts of the crystal's sites run from the reference to the crystal, and are measured from the mean of the O atoms.", "The reference is the top of the path. Another route could be easier.", "The ideal field comes from the path's steepest slope of the energy against the polarisation, with the whole crystal turning over at once. Real crystals switch at far lower fields, by moving the walls between domains, if they don't break down first.", "The remaining notes are on the crystal's structure and ground state.", "The gap of an oxide of Zn, Cd, In or tetravalent Sn in r²SCAN is often half the real one."], "structure": {"cell": {"a": 3.236, "c": 5.21}, "sites": [["Zn", "2b", "1/3", "2/3", 0], ["O", "2b", "1/3", "2/3", 0.3798]], "relaxed_in": "r²SCAN", "starting_structure": "a measured one from the Crystallography Open Database"}, "values": {"spontaneous_polarisation_μC_per_cm2": 84.5, "switching_barrier_upper_bound_meV_per_atom": 59.1, "polar_well_depth_upper_bound_meV_per_atom": 59.1, "ideal_switching_field_upper_bound_MV_per_cm": 20.5, "its_components_along_the_axes_μC_per_cm2": {"c": 84.5}, "quanta_between_branches_μC_per_cm2": {"c": 177}, "shifts_along_the_polarisation_Å": {"Zn": 0.63, "O": 0.0}, "reference_band_gap_eV": 1.49, "reference_energy_above_the_crystal_meV_per_atom": 59.1, "reference_structure": {"space_group": "P6_3/mmc", "cell": {"a": 3.417, "c": 4.477}, "sites": [["Zn", "2c", "1/3", "2/3", 0.25], ["O", "2d", "1/3", "2/3", 0.75]]}}, "ground_state": {"method": "r²SCAN", "program": "dft", "energy_above_hull_meV_per_atom": 0, "magnetic_order": "none"}, "notes_on_the_results": {"notes": ["The path has a gap at every point that was calculated."]}, "run_times": {"this_property": ["r²SCAN relaxation, 2 runs (4 atoms, 245 k-points): 2 s (2 steps) and 10 s (11 steps) on 4 vCPUs (AMD EPYC).", "r²SCAN single point (4 atoms, 1,089 k-points): 4 s on 4 vCPUs (AMD EPYC).", "r²SCAN single point with band energies, 3 runs (4 atoms, 245 k-points): from 1 s (bands at 27 k-points) to 2 s (bands at 21 k-points) on 4 vCPUs (AMD EPYC), summing to 5 s.", "r²SCAN single point with Berry-phase polarisation, 6 runs (4 atoms, 800 k-points): 4 to 6 s each on 4 vCPUs (AMD EPYC), summing to 30 s.", "Together these used 3.4 vCPU-minutes."]}}